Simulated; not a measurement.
{"formula": "YGaSi", "space_group": "Imma", "property": "electric field gradients and quadrupole couplings", "method": {"name": "r²SCAN", "program": "dft", "known_error": "In our tests on 74 crystals, 83 quadrupole couplings of various elements lay typically 10% from the measured ones, and within 25% four times in five, though small ones can be far off."}, "notes": ["The gradients are for atoms at rest. Vzz is the tensor's principal value of largest size. A coupling is the size of eQVzz/h, for the isotope's tabulated quadrupole moment Q (Stone, IAEA, INDC(NDS)-0833, 2021)."], "caution": "Some of these results are doubtful; see the notes after them.", "values": {"sites": {"Y": {"Vzz_1e21_V_per_m2": -2.2, "asymmetry": 0.0}, "Ga": {"Vzz_1e21_V_per_m2": 1.0, "asymmetry": 0.17, "Vzz_axis": "along c (towards a neighbouring Si)", "isotope": "69Ga", "quadrupole_coupling_size_MHz": 4.15, "highest_NQR_line_MHz": 2.09}, "Si": {"Vzz_1e21_V_per_m2": 2.14, "asymmetry": 0.6}}}, "structure": {"cell": {"a": 4.164, "b": 8.121, "c": 6.995}, "sites": [["Y", "4a", 0, 0, 0], ["Ga", "4e", 0, 0.25, 0.3336], ["Si", "4e", 0, 0.25, 0.6718]], "relaxed_in": "r²SCAN", "starting_structure": "a calculated one from the Alexandria database"}, "ground_state": {"method": "r²SCAN", "program": "dft", "energy_above_hull_meV_per_atom": 27, "magnetic_order": "none"}, "notes_on_the_results": {"notes": ["By Löwdin's projections, Ga's p orbital along the axis of Vzz holds 0.76 electrons, and the two across it 0.86 each on average. These counts move charge from anions to cations, so they compare only between sites with like neighbours, and to about 0.03 electron. In our tests an imbalance of under 0.2 electron followed the gradient poorly.", "At Y and Si, a coarser mesh of k-points may change the gradient by up to a quarter, or by 0.04 × 10²¹ V/m² where it is small.", "The remaining notes are on the crystal's structure and ground state.", "The crystal lies 27 meV per atom above another structure of this formula, one from Alexandria in space group Imma too but with its atoms arranged differently."]}, "run_times": {"this_property": ["r²SCAN single point with electric field gradients (6 atoms, 3,600 k-points): 7 s on 16 vCPUs (AMD EPYC).", "r²SCAN single point with electric field gradients (6 atoms, 1,600 k-points): 40 s on 4 vCPUs (Intel Xeon).", "r²SCAN single point (6 atoms, 768 k-points): 25 s on 4 vCPUs (Intel Xeon).", "Together these used 6.2 vCPU-minutes."]}}